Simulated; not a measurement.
{"material": "amorphous In₆₀Ge₂₆Sn₁₄ oxide", "family": "amorphous oxide semiconductors", "design": {"base": "In", "second": "Ge", "second_percent": 26, "third": "Sn", "third_percent": 14, "fourth": null, "fourth_percent": 0}, "nominal_atomic_percent": {"Ge": 9.63, "In": 22.22, "O": 62.96, "Sn": 5.19}, "method": "One cell of this glass, which learned potentials quenched from the melt and DFT then relaxed. One cell's values scatter about the glass's. Springs kept the hot anions from pairing. So fast a quench leaves more disorder than a real glass has, and the composition may really crystallise or unmix. VASP then calculated the cells in r²SCAN+rVV10 at one k-point, without spin. A cell counts as relaxed if no force is over 0.15 eV/Å. A learned potential proposes how the ions follow a strain or a field, and directions in which it slides are pinned. That can leave one cell's modulus a fifth too high. The moduli are Voigt's averages, an upper bound. Neighbours are counted within 1.32 times the cation's usual distance to its three nearest anions, and their means are over the cations. The mean bond length averages each kind of bond's median. The formation energy is from the elements' crystals and molecules, whose runs had their own cutoff and k-meshes, with no correction. The electrons' responses are plain r²SCAN's. ε∞ is from our DFT code, by perturbation theory on a 3×3×3 mesh, with the cells as VASP had relaxed them. The ions' part of κ is VASP's, with Born charges from a finite field at one k-point. The spectrum is VASP's, of independent electrons on a 3×3×3 mesh, with the empty bands raised by HSE06's shift. Tauc's line is fitted where α is 30,000 to 200,000 per cm, and no gap is given where it ends well below the cells' lowest transitions. The index is at 633 nm, from our DFT code's ε∞, with that spectrum's dispersion.", "check_against_measurements": {"summary": "Against measurements on dense films and bulk glasses of oxides and oxynitrides, this method's mean error, and its root-mean-square error in a change, were: density 1% low and 5% (45 cases); Young's modulus 18% low and 21% (29 cases); index 1% high and 3% (34 cases); dielectric constant κ 3% low and 37% (76 cases); Tauc gap 13% low and 23% (31 cases, and 1 with no value). Over amorphous materials of all sorts, they were 1% high and 2% for 50 bond lengths, and 1% high and 13% for 53 coordination numbers. No formation energy or thermal conductivity was compared. Those cases had ε∞ from VASP's finite field at one k-point, so the index and κ with our DFT code's ε∞ haven't been compared with measurements.", "properties": {"density": {"bar": "met", "least_change_taken_as_resolved": "12%"}, "Young's modulus": {"bar": "missed, with an error in a change of 21% (23% among films), against a bar of 11% and 64% for predicting no change", "least_change_taken_as_resolved": "26%"}, "refractive index": {"bar": "missed, with an error in a change of 4.1% among films, against a bar of 3.5% and 19% for predicting no change", "least_change_taken_as_resolved": "7%"}, "dielectric constant κ": {"bar": "missed, with an error in a change of 37% (45% among films), against a bar of 15% and 90% for predicting no change", "least_change_taken_as_resolved": "57%"}, "mean bond length": {"bar": "missed, with an error in a change of 2.7% among films, against a bar of 2% and 22% for predicting no change", "least_change_taken_as_resolved": "4%"}, "mean coordination number": {"bar": "missed, with an error in a change of 13% (15% among films), against a bar of 10% and 69% for predicting no change", "least_change_taken_as_resolved": "17%"}}}, "atoms_in_the_cell": {"Ge": 10, "In": 22, "O": 63, "Sn": 5}, "density_g_per_cm3": 6.119, "youngs_modulus_gpa": 102.398, "mean_coordination": 5.405, "mean_bond_length_angstrom": 2.07, "formation_energy_ev_per_atom": -1.777, "static_dielectric_constant": 13.017, "refractive_index": 2.045, "bulk_modulus_gpa": 103.819, "shear_modulus_gpa": 38.334, "electronic_dielectric_constant": 3.999, "hse06_gap_between_levels_at_gamma_ev": 2.509, "failures": [], "structure_from_the_learned_potential": {"cubic_cell_side_angstrom": 10.986, "positions_angstrom": {"Ge": [[4.655, 0.696, 0.482], [2.224, 3.005, 0.348], [7.013, 9.719, 3.853], [10.327, 5.462, 8.453], [4.303, 10.934, 8.17], [10.137, 10.548, 9.153], [7.387, 1.938, 1.174], [3.117, 2.05, 6.383], [9.235, 0.627, 4.995], [4.103, 9.716, 5.0]], "In": [[3.918, 8.662, 2.025], [6.739, 7.136, 1.021], [3.825, 6.237, 0.014], [0.867, 7.265, 0.464], [10.452, 1.994, 2.272], [1.966, 8.558, 8.682], [0.702, 9.406, 3.612], [6.37, 4.355, 9.751], [1.08, 10.839, 6.534], [9.08, 9.836, 1.281], [2.617, 4.967, 8.372], [7.443, 9.844, 7.239], [4.16, 4.868, 5.244], [9.284, 2.531, 8.299], [7.988, 4.993, 6.465], [9.388, 5.016, 0.422], [4.969, 7.275, 7.623], [8.371, 7.628, 9.337], [7.717, 4.326, 3.357], [6.328, 7.062, 4.649], [1.48, 6.801, 5.788], [6.547, 2.074, 6.425]], "O": [[7.956, 0.274, 3.836], [1.798, 1.537, 5.294], [2.264, 6.723, 9.688], [8.851, 0.93, 1.371], [2.584, 7.069, 1.681], [4.844, 0.389, 9.801], [8.933, 6.321, 7.776], [8.289, 6.09, 1.992], [0.797, 5.945, 7.63], [3.46, 10.656, 1.292], [7.292, 3.446, 7.945], [1.534, 1.47, 10.744], [5.846, 0.256, 7.328], [8.275, 0.742, 6.475], [1.537, 8.711, 6.644], [7.213, 2.721, 10.634], [9.976, 4.113, 6.971], [4.653, 2.801, 5.94], [0.052, 7.595, 4.455], [4.695, 8.197, 5.614], [7.665, 5.876, 10.354], [6.226, 0.521, 1.205], [8.449, 8.856, 3.024], [5.659, 5.219, 3.608], [3.432, 10.808, 6.194], [0.537, 0.087, 2.301], [3.935, 9.212, 8.365], [6.45, 2.839, 2.45], [2.835, 9.35, 3.773], [3.205, 1.372, 8.02], [6.666, 8.219, 8.25], [4.964, 7.937, 0.374], [8.356, 6.091, 4.55], [0.016, 5.774, 1.9], [8.94, 3.443, 1.806], [7.97, 8.582, 0.139], [5.999, 5.813, 6.304], [10.344, 6.615, 10.048], [3.355, 3.654, 3.589], [10.053, 2.053, 4.347], [0.424, 4.519, 4.421], [1.941, 8.996, 10.778], [1.09, 3.159, 1.782], [2.966, 4.594, 1.184], [2.683, 6.112, 4.24], [2.227, 3.619, 6.681], [10.54, 10.142, 10.816], [10.709, 8.433, 1.92], [9.236, 9.305, 8.283], [5.416, 10.565, 4.162], [5.549, 5.12, 0.78], [0.817, 10.455, 8.574], [9.977, 4.097, 9.573], [5.955, 8.306, 2.936], [4.716, 5.48, 9.099], [7.625, 3.36, 5.191], [10.519, 10.392, 5.108], [10.798, 1.604, 7.031], [3.344, 6.162, 6.829], [1.918, 3.874, 9.888], [7.354, 8.875, 5.381], [3.994, 2.366, 0.77], [9.02, 0.848, 9.334]], "Sn": [[1.448, 10.712, 0.544], [1.722, 4.911, 2.9], [0.359, 3.077, 5.761], [9.639, 7.057, 3.165], [4.741, 3.911, 2.17]]}}, "structure_relaxed_by_dft": {"cubic_cell_side_angstrom": 10.962, "positions_angstrom": {"Ge": [[4.675, 0.68, 0.52], [2.228, 2.993, 0.344], [6.987, 9.721, 3.83], [10.292, 5.442, 8.424], [4.307, 10.912, 8.18], [10.126, 10.506, 9.13], [7.412, 1.946, 1.178], [3.12, 2.038, 6.376], [9.216, 0.64, 4.974], [4.093, 9.717, 5.002]], "In": [[3.895, 8.629, 2.029], [6.71, 7.109, 1.017], [3.808, 6.216, 0.003], [0.85, 7.249, 0.456], [10.452, 1.987, 2.272], [1.949, 8.532, 8.649], [0.697, 9.378, 3.609], [6.345, 4.331, 9.722], [1.072, 10.816, 6.516], [9.043, 9.816, 1.268], [2.604, 4.961, 8.349], [7.448, 9.832, 7.234], [4.151, 4.873, 5.231], [9.24, 2.506, 8.286], [7.952, 4.971, 6.451], [9.358, 4.985, 0.415], [4.948, 7.266, 7.613], [8.347, 7.604, 9.311], [7.688, 4.322, 3.347], [6.33, 7.07, 4.65], [1.46, 6.785, 5.762], [6.519, 2.057, 6.39]], "O": [[7.947, 0.297, 3.795], [1.79, 1.542, 5.279], [2.24, 6.704, 9.663], [8.877, 0.927, 1.344], [2.555, 7.04, 1.686], [4.855, 0.324, 9.823], [8.893, 6.301, 7.75], [8.263, 6.066, 1.982], [0.787, 5.937, 7.601], [3.461, 10.632, 1.328], [7.261, 3.422, 7.92], [1.54, 1.453, 10.718], [5.845, 0.252, 7.325], [8.261, 0.755, 6.457], [1.536, 8.706, 6.602], [7.223, 2.707, 10.596], [9.943, 4.099, 6.948], [4.644, 2.807, 5.911], [0.027, 7.581, 4.458], [4.691, 8.194, 5.611], [7.642, 5.849, 10.324], [6.26, 0.506, 1.23], [8.425, 8.831, 3.012], [5.639, 5.24, 3.579], [3.426, 10.82, 6.198], [0.553, 0.084, 2.309], [3.913, 9.184, 8.336], [6.431, 2.83, 2.446], [2.826, 9.334, 3.778], [3.253, 1.414, 8.039], [6.646, 8.21, 8.234], [4.938, 7.915, 0.375], [8.334, 6.083, 4.546], [10.961, 5.75, 1.898], [8.908, 3.415, 1.802], [7.933, 8.56, 0.133], [5.972, 5.803, 6.293], [10.312, 6.598, 10.012], [3.348, 3.651, 3.585], [10.039, 2.076, 4.341], [0.443, 4.533, 4.426], [1.961, 8.966, 10.762], [1.092, 3.16, 1.78], [2.964, 4.582, 1.17], [2.684, 6.122, 4.22], [2.223, 3.614, 6.674], [10.527, 10.097, 10.793], [10.679, 8.409, 1.91], [9.249, 9.253, 8.243], [5.408, 10.589, 4.182], [5.543, 5.095, 0.769], [0.84, 10.436, 8.56], [9.95, 4.068, 9.552], [5.93, 8.321, 2.934], [4.694, 5.461, 9.071], [7.59, 3.348, 5.166], [10.49, 10.373, 5.09], [10.774, 1.592, 7.027], [3.319, 6.171, 6.811], [1.908, 3.85, 9.851], [7.346, 8.882, 5.368], [4.001, 2.354, 0.78], [8.969, 0.803, 9.297]], "Sn": [[1.456, 10.678, 0.552], [1.724, 4.924, 2.884], [0.363, 3.079, 5.76], [9.608, 7.042, 3.154], [4.732, 3.898, 2.167]]}}, "run_times": ["r²SCAN response to a field in our DFT code, 4 runs (97 to 100 atoms): 25 to 31 s each on one H100."]}